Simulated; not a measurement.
{"formula": "Li2In2SiSe6", "space_group": "Cc", "property": "an insulator's quasiparticle gap, as photoemission measures it", "method": {"name": "G₀W₀, starting from the crystal as relaxed in r²SCAN+rVV10", "program": "dft", "settings": {"start": "r²SCAN"}, "as_run": ["G₀W₀ from r²SCAN, by the DFT code, on the structure that r²SCAN+rVV10 relaxed in the DFT code, with the screening's full dependence on frequency and without spin–orbit coupling or phonons."], "by_quantity": ["band gap, least direct gap: G₀W₀ from r²SCAN"], "in_general": "One step of many-body perturbation theory corrects a starting functional's band edges for screened exchange and correlation. Excitons, phonons and spin–orbit coupling, which usually lower absorption edges, are left out. Started from r²SCAN it averaged 0.1 eV above 24 simple solids' measured gaps, and started from HSE06 0.3, scattering by 0.2. From r²SCAN, shallow filled d levels left gaps too narrow, by 1.4 eV in CuCl and 0.5 in ZnO, probably partly because our basis is incomplete. The DFT code calculates the quasiparticle levels. Our own scripts extrapolate them in plane waves and k-points, interpolate the corrections onto the crystal's denser bands, and for heavy atoms may estimate spin–orbit coupling from its effect in r²SCAN.", "caveats": ["Those differ slightly, which adds to the error of any difference between the runs, and can by itself fail a check."]}, "notes": ["G₀W₀ from r²SCAN, by the DFT code, on the structure that r²SCAN+rVV10 relaxed in the DFT code, with the screening's full dependence on frequency and without spin–orbit coupling or phonons."], "values": {"band_gap_by_G₀W₀_from_r²SCAN_in_eV": 3.01, "least_direct_gap_by_G₀W₀_from_r²SCAN_in_eV": 3.01, "excess_of_the_least_direct_gap_over_the_band_gap_by_G₀W₀_from_r²SCAN_in_eV": 0}, "structure": {"cell": {"a": 12.67, "b": 7.368, "c": 12.614, "beta": 109.92}, "sites": [["Li", "4a", 0, 0.1016, 0], ["Li", "4a", 0.2102, 0.3007, 0.6654], ["In", "4a", 0.0222, 0.4035, 0.3127], ["In", "4a", 0.3441, 0.0674, 0.0095], ["Si", "4a", 0.2749, 0.2328, 0.2516], ["Se", "4a", 0.0178, 0.2544, 0.4978], ["Se", "4a", 0.1979, 0.2638, 0.0627], ["Se", "4a", 0.2044, 0.0191, 0.8029], ["Se", "4a", 0.2305, 0.4795, 0.335], ["Se", "4a", 0.3959, 0.2364, 0.6222], ["Se", "4a", 0.4635, 0.2485, 0.3021]], "relaxed_in": "r²SCAN+rVV10", "starting_structure": "a measured one from the Crystallography Open Database"}, "notes_on_the_results": {"notes": ["Band gap by G₀W₀: 3.01 eV, direct, at Γ.", "In r²SCAN without rVV10, G₀W₀'s two edge states lie 1.98 eV apart. With bare exact exchange in place of r²SCAN's exchange and correlation they would lie 8.0 eV apart, so screening takes back 4.9 eV. The quasiparticles' weights Z are 0.77 at the top and 0.80 at the bottom.", "Convergence: 15 k-points, with the screening and the empty bands cut off at 100 eV, give an unconverged 2.85 eV. Extrapolating the mesh, from 4 and 15 points, changes that by +0.04 eV. Extrapolating the basis, by runs with harder PAW files and cutoffs of up to 260 eV on a coarser mesh, and by a remainder that is fitted to higher cutoffs in small cells, changes it by +0.12 eV. The numerical error is about ±0.06 eV, mostly from the basis.", "Spin–orbit coupling narrows r²SCAN's gap by 0.04 eV, and with its effect on each edge G₀W₀ would give about 2.97 eV."], "on_the_method": {"caveats": ["The numerical error is about ±0.06 eV, mostly from the basis."], "uncertainty_of_the_calculation": {"band gap": "0.06 eV"}}}, "run_times": {"this_calculation": ["G₀W₀@r²SCAN quasiparticle energies with their ground state (22 atoms, 4 k-points, 1,389 bands, 100 eV screening cutoff): 14 s on 16 vCPUs (AMD EPYC).", "G₀W₀@r²SCAN quasiparticle energies with their ground state (22 atoms, 15 k-points, 1,389 bands, 100 eV screening cutoff): 2.8 min on 60 vCPUs (Intel Xeon).", "G₀W₀@r²SCAN quasiparticle energies with their ground state (22 atoms, 3 k-points, 1,389 bands, 100 eV screening cutoff): 65 s on 4 vCPUs (AMD EPYC).", "G₀W₀@r²SCAN quasiparticle energies with their ground state, 2 runs (22 atoms, 3 k-points): 3.8 min (1,500 bands, 105 eV screening cutoff) and 26 min (2,812 bands, 165 eV screening cutoff) on 16 vCPUs.", "G₀W₀@r²SCAN quasiparticle energies with their ground state (22 atoms, 3 k-points, 5,418 bands, 260 eV screening cutoff): 99 min on 60 vCPUs (Intel Xeon).", "r²SCAN+rVV10 single point with band energies (22 atoms, 24 k-points, bands at 6 k-points): 17 s on 16 vCPUs (AMD EPYC).", "r²SCAN+rVV10 single point with band energies (22 atoms, 24 k-points, bands at 1 k-point): 1.8 min on 4 vCPUs (Intel Xeon).", "r²SCAN single point (22 atoms, 24 k-points): 23 s on 4 vCPUs (AMD EPYC).", "r²SCAN single point (22 atoms, 75 k-points): 15 s on 16 vCPUs (AMD EPYC).", "r²SCAN single point with band energies (22 atoms, 24 k-points, bands at 54 k-points): 36 s on 16 vCPUs (Intel Xeon).", "r²SCAN single point with band energies, 2 runs (22 atoms, 24 k-points): 18 s (bands at 1 k-point) and 22 s (bands at 5 k-points) on 4 vCPUs (AMD EPYC).", "r²SCAN+SOC single point with band energies (22 atoms, 24 k-points, with a search for the band edges over many further k-points): 43 s on 16 vCPUs (AMD EPYC).", "Together these used 111 vCPU-hours."]}}